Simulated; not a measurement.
{"formula": "TlGaSe2", "space_group": "C2/c", "property": "relaxed structure and ground state", "method": {"name": "PBEsol", "program": "VASP 6.6.1", "in_general": "The crystal is relaxed with density functional theory in VASP, a plane-wave PAW code, using PBEsol, a GGA functional, with spin. DFT starts from a learned potential's guess (PET-MAD or PET-OMat) where that lies near the starting structure, and from the starting structure too where the guess goes far. A few collinear magnetic orders are tried wherever a moment survives, and the relaxation keeps the starting symmetry unless such an order lowers it. All this is at 0 K, for perfectly ordered crystals, without zero-point energy, spin–orbit coupling, a Hubbard U or long-range dispersion forces. VASP gives the energies, forces and stresses, and our own optimiser moves the atoms and the cell, with the stress corrected for the finite cutoff.", "caveats": ["Spin–orbit coupling, which is left out, may narrow this gap. In our tests on 202 insulators with thallium, pooled over methods from PBE and r²SCAN to hybrids and G₀W₀, it took 0.15 eV off the gap in the median, and up to 1.0."]}, "values": {"volume_Å3_per_atom": 27.56, "density_g_per_cm3": 6.51, "formation_energy_eV_per_atom": -0.527, "band_gap_eV": 1.12, "least_direct_gap_eV": 1.12, "magnetic_order": "none"}, "structure": {"cell": {"a": 10.742, "b": 10.745, "c": 15.511, "beta": 99.83}, "sites": [["Tl", "8f", 0.055, 0.2101, 0.3934], ["Tl", "8f", 0.2346, 0.4223, 0.1184], ["Ga", "8f", 0.1012, 0.1878, 0.6629], ["Ga", "8f", 0.1462, 0.4364, 0.8394], ["Se", "4e", 0, 0.4279, 0.25], ["Se", "4e", 0, 0.9557, 0.25], ["Se", "8f", 0.0564, 0.3009, 0.9359], ["Se", "8f", 0.2144, 0.0739, 0.5658], ["Se", "8f", 0.2373, 0.1869, 0.2494]], "relaxed_in": "PBEsol", "starting_structure": "a measured one from the Crystallography Open Database", "before_relaxation": {"space_group": "C2/c", "cell": {"a": 10.779, "b": 10.776, "c": 15.663, "beta": 99.99}, "sites": [["Tl", "8f", 0.0353, 0.1891, 0.386], ["Tl", "8f", 0.2156, 0.4377, 0.1136], ["Ga", "8f", 0.1, 0.191, 0.662], ["Ga", "8f", 0.145, 0.438, 0.839], ["Se", "4e", 0, 0.426, 0.25], ["Se", "4e", 0, 0.946, 0.25], ["Se", "8f", 0.048, 0.312, 0.938], ["Se", "8f", 0.207, 0.062, 0.571], ["Se", "8f", 0.238, 0.19, 0.248]]}}, "measured": ["Measured at an unlisted temperature: a = 10.779 Å, b = 10.776 Å, c = 15.663 Å and β = 99.99° (Johnsen et al., Chemistry of Materials, 2011; COD 4000782). The relaxed volume is 1.6% smaller. In the measured cell, the relaxed fractional coordinates put the farthest atom 0.32 Å from its measured place."], "notes_on_the_results": {"notes": ["Relaxed TlGaSe₂: space group C2/c, 32 atoms in the primitive cell, 27.56 Å³ per atom, 6.51 g/cm³", "Neighbours: Tl1 has 7 Se at 3.21 to 3.53 Å. Tl2 has 7 Se at 3.23 to 3.50 Å. Ga1 and Ga2 have 4 Se at 2.40 to 2.43 Å [GaSe₄ tetrahedron, angles 103 to 116°]. Se1, Se2 and Se5 have 2 Ga at 2.40 to 2.43 Å (101 to 105° apart) and 4 Tl at 3.21 to 3.53 Å. Se3 and Se4 have 2 Ga at 2.40 to 2.42 Å (103 to 105° apart) and 3 Tl at 3.24 to 3.49 Å. The shortest Tl–Ga distance is 3.74 Å, Ga–Ga 3.75 Å and Tl–Tl 3.84 Å.", "DFT ends in this structure both from the starting structure and from a learned potential's guess.", "Formation energy: −0.527 eV per atom, from hcp Tl (space group P6_3/mmc), α-Ga (space group Cmce) and trigonal Se (space group P3_121).", "Magnetism: no moments survive from a start with parallel spins.", "Band gap (PBEsol): 1.12 eV, direct, at Γ. Spin–orbit coupling, which is left out, may narrow this gap. In our tests on 202 insulators with thallium, pooled over methods from PBE and r²SCAN to hybrids and G₀W₀, it took 0.15 eV off the gap in the median, and up to 1.0."]}, "run_times": {"this_calculation": ["The learned potential PET-MAD, first guess at the structure, which DFT may not use (32 atoms): 17 s on 4 vCPUs (Intel Xeon).", "VASP, PBEsol single point, 2 runs (32 atoms, 9 k-points, spin-polarised, light settings): 1.9 to 2.6 min each on 32 vCPUs.", "The learned potential PET-OMat, finite-difference Hessian to precondition DFT's relaxation, 4 runs (32 atoms): 10 to 16 s each on 4 vCPUs, summing to 50 s.", "VASP, PBEsol relaxation, 4 runs (32 atoms): from 8.4 min (9 k-points, 5 steps) to 28 min (4 k-points, 12 steps) on 32 vCPUs, summing to 75 min.", "VASP, PBEsol single point with band energies (32 atoms, 16 k-points, bands at 56 k-points): 17 min on 32 vCPUs (AMD EPYC).", "Together these used 51 vCPU-hours."]}}